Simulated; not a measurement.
{"formula": "Ce3Ir2B2N3", "space_group": "I4/mmm", "property": "plasma frequency and Fermi velocity", "method": {"name": "r²SCAN", "program": "The DFT code and BoltzTraP2 26.3.1", "known_error": "In our tests on 28 metals, its plasma frequencies missed the measured ones by 13% in the median and were mostly too high, most of all in the magnets Fe and FeSn, at 1.7 and 2.6 times the measured."}, "notes": ["BoltzTraP2 interpolated the bands from 335 irreducible k-points. The sums over the Fermi surface are at 300 K, without spin–orbit coupling. The plasma frequency is Drude's, unscreened. All electrons are taken to have one mean free path λ, which isn't calculated. Correlations that make electrons heavier are left out.", "These are the figures of the magnetic order that is given, and can change much with that order.", "Where Ce's 4f states lie at the Fermi level, their correlation can make the real velocity and plasma frequency far lower.", "The remaining notes are on the crystal's structure and ground state.", "r²SCAN leaves the 4f electron of trivalent Ce at the Fermi level, which can make an insulator a metal. A partly filled 4f shell has several states in r²SCAN, and a calculation can end in one that is up to 0.1 eV per atom above the lowest.", "r²SCAN can give a metal moments that are too large, or that the real one lacks, and can choose the wrong order."], "structure": {"cell": {"a": 3.789, "c": 20.003}, "sites": [["Ce", "2a", 0, 0, 0], ["Ce", "4e", 0, 0, 0.3752], ["Ir", "4d", 0, 0.5, 0.25], ["B", "4e", 0, 0, 0.1943], ["N", "2b", 0, 0, 0.5], ["N", "4e", 0, 0, 0.1192]], "relaxed_in": "r²SCAN", "starting_structure": "a calculated one, made by putting other elements into a structure from the Materials Project or the Crystallography Open Database and relaxing it with the learned potential PET-OMat"}, "values": {"plasma_frequency_eV": 2.33, "rms_fermi_velocity_1e5_m_per_s": 2.38, "resistivity_times_mean_free_path_1e-16_ohm_m2": 30.3, "lowest_plasma_frequency_eV": 1.59, "highest_plasma_frequency_eV": 2.62, "resistivity_times_mean_free_path_along_best_axis_1e-16_ohm_m2": 24.8, "resistivity_times_mean_free_path_along_worst_axis_1e-16_ohm_m2": 54.6, "spin_polarisation_of_current_percent": -45}, "ground_state": {"method": "r²SCAN", "program": "dft", "energy_above_hull_meV_per_atom": 11, "magnetic_order": "ferromagnetic"}, "notes_on_the_results": {"notes": ["The plasma frequency is 2.62 eV in the ab plane and 1.59 along c, with a root mean square of 2.33.", "The resistivity times λ is 24.8 × 10⁻¹⁶ Ω m² in the ab plane and 54.6 along c, with a harmonic mean of 30.3.", "The mean plasma frequency is 1.22 eV for the majority spin and 1.98 eV for the minority spin, which add in squares. In these sums the two spins have 0.42 and 0.11 states per eV and atom, with root-mean-square velocities of 1.40 and 4.47 × 10⁵ m/s. With one relaxation time, the current's spin polarisation is 45%, in favour of the minority spin."]}, "run_times": {"this_property": ["r²SCAN single point with band energies, 5 runs (10 atoms, 1,152 k-points, spin-polarised): from 20 s (bands at 65 k-points) to 47 s (bands at 320 k-points) on 16 vCPUs (Intel Xeon), summing to 2.8 min.", "BoltzTraP2, band interpolation and Boltzmann transport, 3 runs (10 atoms): from 6 s (14 bands, 157 irreducible k-points) to 9 s (15 bands, 65 irreducible k-points) on 4 vCPUs, summing to 22 s.", "Together these used 47 vCPU-minutes."]}}